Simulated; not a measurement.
{"series": "surface segregation, as the cover changes (dopant: Ga; crystal: Ge; face: (001)-2×1; in a cell of four dimers)", "what_changes": "the cover", "about": "These values are gathered from the members' own records, and the series may have further members that aren't given here. A pair of members is compared in the methods that have both. The methods disagree on it if two put it in opposite orders, each by more than any stated margin, and it's otherwise too close to tell if one is within that margin. Signs are counted likewise. A percentage is null where the mean size is within the margin. Agreement between methods doesn't show that they're right.", "quantities": [{"quantity": "the segregation energy from a deep layer to the lowest site in the outermost layer of the atoms that it replaces, with any cover left in place, in eV", "methods_and_checks": ["Plane-wave PAW DFT on slabs in the DFT code, with no zero-point terms. The structures were relaxed with r²SCAN+rVV10, and any other method is a single point on those. This sort of step missed our check against measurements. Against 6 measured segregation enthalpies on Si(001) and Ge(001), r²SCAN+rVV10 was off by 0.29 eV on average (53% of their mean size), and too low in 4. On the same structures the error was 0.30 eV (53%) in HSE06-D3(BJ), 0.26 eV (47%) in rev-vdW-DF2, 0.28 eV (51%) in RPBE. Of 9 differences over 0.3 eV between those cases, r²SCAN+rVV10 had the right sign in 8, and was off by 0.39 eV (72%) on average. The references are all one laboratory's, from growth that may not have reached equilibrium, and no compound was checked. RPBE has no dispersion term, so can put a state that dispersion binds, as it does a large adsorbed molecule, far too high. The methods' agreement is therefore also counted without it. "], "members": [{"member": "Cl", "r²SCAN+rVV10": -0.21, "HSE06-D3(BJ)": -0.21, "rev-vdW-DF2": -0.21, "RPBE": -0.23}, {"member": "H", "r²SCAN+rVV10": 0.23, "HSE06-D3(BJ)": 0.22, "rev-vdW-DF2": 0.17, "RPBE": 0.13}, {"member": "none", "note": "Its own record lists a doubt.", "r²SCAN+rVV10": -0.32, "HSE06-D3(BJ)": -0.36, "rev-vdW-DF2": -0.29, "RPBE": -0.35}], "agreement": {"margin": 0.03, "all methods but RPBE": {"on_each_member's_sign": {"agree": 3, "disagree": 0}, "on_each_pair's_order": {"agree": 3, "disagree": 0}}, "all methods": {"on_each_member's_sign": {"agree": 3, "disagree": 0}, "on_each_pair's_order": {"agree": 3, "disagree": 0}}, "HSE06-D3(BJ) against r²SCAN+rVV10": {"on_each_member's_sign": {"agree": 3, "disagree": 0}, "on_each_pair's_order": {"agree": 3, "disagree": 0}, "mean_difference": -0.0167, "mean_absolute_difference_as_percent_of_the_mean_size": 6.6, "mean_absolute_difference_in_changes_between_members_as_percent_of_their_mean_size": 7.3}, "rev-vdW-DF2 against r²SCAN+rVV10": {"on_each_member's_sign": {"agree": 3, "disagree": 0}, "on_each_pair's_order": {"agree": 3, "disagree": 0}, "mean_difference": -0.01, "mean_absolute_difference_as_percent_of_the_mean_size": 11.8, "mean_absolute_difference_in_changes_between_members_as_percent_of_their_mean_size": 16.4}, "RPBE against r²SCAN+rVV10": {"on_each_member's_sign": {"agree": 3, "disagree": 0}, "on_each_pair's_order": {"agree": 3, "disagree": 0}, "mean_difference": -0.05, "mean_absolute_difference_as_percent_of_the_mean_size": 19.7, "mean_absolute_difference_in_changes_between_members_as_percent_of_their_mean_size": 14.5}}}, {"quantity": "the segregation energy from a deep layer to the lowest site in the second outermost layer of the atoms that it replaces, with any cover left in place, in eV", "methods_and_checks": ["Plane-wave PAW DFT on slabs in the DFT code, with no zero-point terms. The structures were relaxed with r²SCAN+rVV10, and any other method is a single point on those. This sort of step missed our check against measurements. Against 6 measured segregation enthalpies on Si(001) and Ge(001), r²SCAN+rVV10 was off by 0.29 eV on average (53% of their mean size), and too low in 4. On the same structures the error was 0.30 eV (53%) in HSE06-D3(BJ), 0.26 eV (47%) in rev-vdW-DF2, 0.28 eV (51%) in RPBE. Of 9 differences over 0.3 eV between those cases, r²SCAN+rVV10 had the right sign in 8, and was off by 0.39 eV (72%) on average. The references are all one laboratory's, from growth that may not have reached equilibrium, and no compound was checked. RPBE has no dispersion term, so can put a state that dispersion binds, as it does a large adsorbed molecule, far too high. The methods' agreement is therefore also counted without it. "], "members": [{"member": "Cl", "r²SCAN+rVV10": 0.11, "HSE06-D3(BJ)": 0.11, "rev-vdW-DF2": 0.09, "RPBE": 0.08}, {"member": "H", "r²SCAN+rVV10": 0.15, "HSE06-D3(BJ)": 0.15, "rev-vdW-DF2": 0.13, "RPBE": 0.12}, {"member": "none", "note": "Its own record lists a doubt.", "r²SCAN+rVV10": 0.05, "HSE06-D3(BJ)": 0.02, "rev-vdW-DF2": 0.04, "RPBE": 0.02}], "agreement": {"margin": 0.03, "all methods but RPBE": {"on_each_member's_sign": {"agree": 2, "disagree": 0, "too_close_to_tell": 1}, "on_each_pair's_order": {"agree": 3, "disagree": 0}}, "all methods": {"on_each_member's_sign": {"agree": 2, "disagree": 0, "too_close_to_tell": 1}, "on_each_pair's_order": {"agree": 3, "disagree": 0}}, "HSE06-D3(BJ) against r²SCAN+rVV10": {"on_each_member's_sign": {"agree": 2, "disagree": 0, "too_close_to_tell": 1}, "on_each_pair's_order": {"agree": 3, "disagree": 0}, "mean_difference": -0.01, "mean_absolute_difference_as_percent_of_the_mean_size": 9.7, "mean_absolute_difference_in_changes_between_members_as_percent_of_their_mean_size": 30.0}, "rev-vdW-DF2 against r²SCAN+rVV10": {"on_each_member's_sign": {"agree": 3, "disagree": 0}, "on_each_pair's_order": {"agree": 3, "disagree": 0}, "mean_difference": -0.0167, "mean_absolute_difference_as_percent_of_the_mean_size": 16.1, "mean_absolute_difference_in_changes_between_members_as_percent_of_their_mean_size": 10.0}, "RPBE against r²SCAN+rVV10": {"on_each_member's_sign": {"agree": 2, "disagree": 0, "too_close_to_tell": 1}, "on_each_pair's_order": {"agree": 3, "disagree": 0}, "mean_difference": -0.03, "mean_absolute_difference_as_percent_of_the_mean_size": 29.0, "mean_absolute_difference_in_changes_between_members_as_percent_of_their_mean_size": 0.0}}}, {"quantity": "the segregation energy from a deep layer to a bare top site, whose covering atom goes to the gas as half a molecule, in eV", "methods_and_checks": ["Plane-wave PAW DFT on slabs in the DFT code, with no zero-point terms. The structures were relaxed with r²SCAN+rVV10, and any other method is a single point on those. This sort of step missed our check against measurements. Against 6 measured segregation enthalpies on Si(001) and Ge(001), r²SCAN+rVV10 was off by 0.29 eV on average (53% of their mean size), and too low in 4. On the same structures the error was 0.30 eV (53%) in HSE06-D3(BJ), 0.26 eV (47%) in rev-vdW-DF2, 0.28 eV (51%) in RPBE. Of 9 differences over 0.3 eV between those cases, r²SCAN+rVV10 had the right sign in 8, and was off by 0.39 eV (72%) on average. The references are all one laboratory's, from growth that may not have reached equilibrium, and no compound was checked. RPBE has no dispersion term, so can put a state that dispersion binds, as it does a large adsorbed molecule, far too high. The methods' agreement is therefore also counted without it. "], "members": [{"member": "Cl", "r²SCAN+rVV10": 1.8, "HSE06-D3(BJ)": 1.54, "rev-vdW-DF2": 1.8, "RPBE": 1.55}, {"member": "H", "r²SCAN+rVV10": 0.26, "HSE06-D3(BJ)": 0.03, "rev-vdW-DF2": 0.34, "RPBE": 0.3}], "agreement": {"margin": 0.03, "all methods but RPBE": {"on_each_member's_sign": {"agree": 1, "disagree": 0, "too_close_to_tell": 1}, "on_each_pair's_order": {"agree": 1, "disagree": 0}}, "all methods": {"on_each_member's_sign": {"agree": 1, "disagree": 0, "too_close_to_tell": 1}, "on_each_pair's_order": {"agree": 1, "disagree": 0}}, "HSE06-D3(BJ) against r²SCAN+rVV10": {"on_each_member's_sign": {"agree": 1, "disagree": 0, "too_close_to_tell": 1}, "on_each_pair's_order": {"agree": 1, "disagree": 0}, "mean_difference": -0.245, "mean_absolute_difference_as_percent_of_the_mean_size": 23.8, "mean_absolute_difference_in_changes_between_members_as_percent_of_their_mean_size": 1.9}, "rev-vdW-DF2 against r²SCAN+rVV10": {"on_each_member's_sign": {"agree": 2, "disagree": 0}, "on_each_pair's_order": {"agree": 1, "disagree": 0}, "mean_difference": 0.04, "mean_absolute_difference_as_percent_of_the_mean_size": 3.9, "mean_absolute_difference_in_changes_between_members_as_percent_of_their_mean_size": 5.2}, "RPBE against r²SCAN+rVV10": {"on_each_member's_sign": {"agree": 2, "disagree": 0}, "on_each_pair's_order": {"agree": 1, "disagree": 0}, "mean_difference": -0.105, "mean_absolute_difference_as_percent_of_the_mean_size": 14.1, "mean_absolute_difference_in_changes_between_members_as_percent_of_their_mean_size": 18.8}}}]}